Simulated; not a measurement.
{"formula": "La5V3O7S6", "space_group": "Pmmn", "property": "electric field gradients and quadrupole couplings", "method": {"name": "r²SCAN", "program": "dft", "known_error": "These runs use the DFT code's usual PAW data, as the ground state did."}, "notes": ["The gradients are for atoms at rest. Vzz is the tensor's principal value of largest size. A coupling is the size of eQVzz/h, for the isotope's tabulated quadrupole moment Q (Stone, IAEA, INDC(NDS)-0833, 2021). A site's number counts its element's sites in the structure's order.", "The gradients are those of the magnetic state, whose order, uneven filling of the orbitals or slight distortion can give a site a gradient or an asymmetry that the structure's symmetry forbids. Where it makes a site's atoms differ, the largest is given. An NQR line leaves out the hyperfine field of that order, which would split it.", "The remaining notes are on the crystal's structure and ground state.", "Without a U, r²SCAN can turn an insulating oxide or halide with moments into a metal.", "r²SCAN can give a metal moments that are too large, or that the real one lacks, and can choose the wrong order."], "caution": "Some of these results are doubtful; see the notes after them.", "structure": {"origin_choice": 2, "cell": {"a": 3.808, "b": 17.972, "c": 10.257}, "sites": [["La", "2a", 0.25, 0.25, 0.2316], ["La", "4e", 0.25, 0.0866, 0.5865], ["La", "4e", 0.25, 0.6344, 0.0287], ["V", "2b", 0.25, 0.75, 0.3127], ["V", "4e", 0.25, 0.0565, 0.2488], ["O", "2b", 0.25, 0.75, 0.902], ["O", "4e", 0.25, 0.1269, 0.1114], ["O", "4e", 0.25, 0.5028, 0.3957], ["O", "4e", 0.25, 0.6506, 0.2892], ["S", "2a", 0.25, 0.25, 0.5403], ["S", "2a", 0.25, 0.25, 0.8581], ["S", "4e", 0.25, 0.013, 0.8505], ["S", "4e", 0.25, 0.6299, 0.6464]], "relaxed_in": "r²SCAN", "starting_structure": "a calculated one from the Open Quantum Materials Database"}, "values": {"sites": {"La1": {"Vzz_1e21_V_per_m2": -5.44, "asymmetry": 0.29, "isotope": "139La", "quadrupole_coupling_size_MHz": 27.1, "highest_NQR_line_MHz": 5.76}, "La2": {"Vzz_1e21_V_per_m2": 11.7, "asymmetry": 0.27, "isotope": "139La", "quadrupole_coupling_size_MHz": 58.3, "highest_NQR_line_MHz": 12.4}, "La3": {"Vzz_1e21_V_per_m2": 8.44, "asymmetry": 0.16, "isotope": "139La", "quadrupole_coupling_size_MHz": 42.0, "highest_NQR_line_MHz": 8.98}, "V1": {"Vzz_1e21_V_per_m2": -8.6, "asymmetry": 0.06, "Vzz_axis": "along b (towards a neighbouring O)", "isotope": "51V", "quadrupole_coupling_size_MHz": 10.8, "highest_NQR_line_MHz": 2.32}, "V2": {"Vzz_1e21_V_per_m2": -7.17, "asymmetry": 0.78, "Vzz_axis": "towards a neighbouring O", "isotope": "51V", "quadrupole_coupling_size_MHz": 9.02, "highest_NQR_line_MHz": 1.81}, "O1": {"Vzz_1e21_V_per_m2": -1.14, "asymmetry": 0.18, "isotope": "17O", "quadrupole_coupling_size_MHz": 0.708, "highest_NQR_line_MHz": 0.211}, "O2": {"Vzz_1e21_V_per_m2": -1.16, "asymmetry": 0.55, "isotope": "17O", "quadrupole_coupling_size_MHz": 0.717, "highest_NQR_line_MHz": 0.205}, "O3": {"Vzz_1e21_V_per_m2": -0.96, "asymmetry": 0.51, "isotope": "17O", "quadrupole_coupling_size_MHz": 0.595, "highest_NQR_line_MHz": 0.171}, "O4": {"Vzz_1e21_V_per_m2": -2.3, "asymmetry": 0.71, "isotope": "17O", "quadrupole_coupling_size_MHz": 1.43, "highest_NQR_line_MHz": 0.396}, "S1": {"Vzz_1e21_V_per_m2": 3.62, "asymmetry": 0.54, "isotope": "33S", "quadrupole_coupling_size_MHz": 6.08, "highest_NQR_line_MHz": 3.19}, "S2": {"Vzz_1e21_V_per_m2": 4.15, "asymmetry": 0.88, "isotope": "33S", "quadrupole_coupling_size_MHz": 6.96, "highest_NQR_line_MHz": 3.9}, "S3": {"Vzz_1e21_V_per_m2": -2.99, "asymmetry": 0.77, "isotope": "33S", "quadrupole_coupling_size_MHz": 5.02, "highest_NQR_line_MHz": 2.74}, "S4": {"Vzz_1e21_V_per_m2": 4.94, "asymmetry": 0.9, "isotope": "33S", "quadrupole_coupling_size_MHz": 8.29, "highest_NQR_line_MHz": 4.67}}}, "ground_state": {"method": "r²SCAN", "program": "dft", "energy_above_hull_meV_per_atom": 0, "magnetic_order": "ferromagnetic", "kind_of_order_is_decided_in_this_method": false}, "notes_on_the_results": {"notes": ["At La1, La2, La3, O1, O2, O3, O4, S1, S2, S3 and S4, a coarser mesh of k-points may change the gradient by up to a quarter, or by 0.04 × 10²¹ V/m² where it is small.", "Where the asymmetry is near 1, Vzz's sign and axis say little.", "The remaining notes are on the crystal's structure and ground state.", "The magnetic order is undecided, since the lowest states are too close to rank with confidence.", "The ground state's Fermi level lies about 0.2 eV above a gap of about 0.8 eV, with 2 electrons between them for every 42 atoms."]}, "run_times": {"this_property": ["r²SCAN single point with electric field gradients (42 atoms, 192 k-points, spin-polarised): 3.8 min on 16 vCPUs (Intel Xeon).", "r²SCAN single point with electric field gradients on a coarser k-mesh as a check (42 atoms, 84 k-points, spin-polarised): 2.6 min on 16 vCPUs (Intel Xeon).", "Together these used 1.7 vCPU-hours."]}}